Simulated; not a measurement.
{"formula": "CaFeSi2O6", "space_group": "C2/c", "property": "the electronic and static permittivities, Born charges and optical vibrations at Γ", "method": {"name": "the dielectric response, starting from the crystal as relaxed in HSE06+D3", "program": "our DFT code", "run_in": "HSE06+D3", "as_run": ["Our DFT code calculated the response to a field and the vibrations at Γ by perturbation theory in HSE06+D3, for the relaxed crystal, in its magnetic order. The force constants come from a coarser k-mesh than usual, on which soft polar vibrations come out too soft."], "by_quantity": ["birefringence: HSE06+D3, of the electrons alone, at long wavelengths; in size", "refractive index: HSE06+D3, of the electrons alone, at long wavelengths"], "in_general": "Perturbation theory gives the electronic permittivity and, except in most magnets, the Born charges. Where it can't take the ground state's functional, another stands in. Harmonic vibrations give the ions' part. Against measurements, r²SCAN's electronic permittivity was typically 5% off (HSE06's 2%), at worst 31% high or 66% low, and the top frequency 3%. Across 120 crystals, r²SCAN's static permittivity was typically 4% off below 20, and 21% above. Our DFT code gives the electrons' response and force constants. A repeat uses VASP. Our own scripts take slopes where runs give only forces or Berry phases, impose symmetry and sum rules, find the modes, and apply Gonze and Lee's formulas."}, "notes": ["Our DFT code calculated the response to a field and the vibrations at Γ by perturbation theory in HSE06+D3, for the relaxed crystal, in its magnetic order. The force constants come from a coarser k-mesh than usual, on which soft polar vibrations come out too soft."], "structure": {"cell": {"a": 9.786, "b": 8.952, "c": 5.209, "beta": 104.43}, "sites": [["Ca", "4e", 0, 0.1992, 0.25], ["Fe", "4e", 0, 0.5907, 0.25], ["Si", "8f", 0.2118, 0.0932, 0.7678], ["O", "8f", 0.1197, 0.4083, 0.1532], ["O", "8f", 0.1361, 0.2471, 0.6742], ["O", "8f", 0.1494, 0.022, 0.0107]], "relaxed_in": "HSE06+D3", "starting_structure": "a measured one from the Crystallography Open Database"}, "values": {"electronic_permittivity": 3.03, "static_permittivity": 9.1, "refractive_index": 1.742, "birefringence": 0.029, "lowest_optical_vibration_at_Γ_in_cm⁻¹": 110, "highest_vibration_at_Γ_without_the_longitudinal_shift_in_cm⁻¹": 1076, "highest_vibration_at_Γ_with_the_longitudinal_shift_in_cm⁻¹": 1154}, "notes_on_the_results": {"notes": ["Electronic permittivity ε∞, with the ions held: 3.01 along b, and from 2.99 to 3.10 in the plane of a and c, with a mean of 3.03. Well below the gap and above the vibrations, the mean gives a refractive index of 1.742, and the birefringence is 0.029.", "Born charges in e, as means over directions: Ca +2.45, Fe +2.30, Si +3.28, O1 −1.87 (principal values −2.32, −1.73 and −1.56), O2 −1.87 (principal values −2.57, −1.68 and −1.37), O3 −1.91 (principal values −2.81, −1.51 and −1.41).", "Static permittivity, with the ions free and the cell held: 7.85 along b, and from 7.68 to 11.8 in the plane of a and c, with a mean of 9.11. Of the 6.07 that the ions add to the mean, 1.29 comes from the vibration at 119 cm⁻¹ (kinetic energy 45% O, 40% Ca and 12% Fe), 0.73 from that at 173 cm⁻¹ (32% Fe, 30% Ca and 30% O) and 0.72 from that at 299 cm⁻¹ (41% O, 35% Ca, 13% Si and 11% Fe). The polar vibrations' mean frequency, weighted by what each adds and taken over inverse squares, is 196 cm⁻¹.", "Optical vibrations at Γ, without the longitudinal shift, run from 110 to 1076 cm⁻¹, and number 57. The lowest one's kinetic energy is 51% Ca, 17% O, 17% Si and 15% Fe, and the highest one's 57% O and 43% Si. With the field that a long polar wave brings, the highest frequency in any direction is 1154 cm⁻¹."]}, "run_times": {"this_calculation": ["Our DFT code, HSE06+D3 DFPT Γ-point phonons with their ground state (20 atoms, 24 k-points, spin-polarised): 82 min on 32 vCPUs (Intel Xeon).", "Our DFT code, HSE06 single point (20 atoms, 40 k-points, spin-polarised): 15 min on 16 vCPUs (Intel Xeon).", "Our DFT code, HSE06 DFPT permittivity and Born charges with their ground state (20 atoms, 40 k-points, spin-polarised): 14 min on 32 vCPUs (Intel Xeon).", "Together these used 55 vCPU-hours."]}}